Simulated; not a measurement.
{"material": "amorphous Sb₁₈Ge₁₇Te₆₅", "family": "chalcogenide glasses", "design": {"Ge": 17, "As": 0, "Sb": 18, "Si": 0, "Ga": 0, "chalcogens": {"Te": 100}}, "nominal_atomic_percent": {"Sb": 18, "Ge": 17, "Te": 65.0}, "method": "A learned potential (a NEP fitted to r²SCAN-D3) cooled 16 melts of about 400 atoms from 1400 K at 0.5 K/ps in LAMMPS. The melts were cooled under 0.1 GPa, which was then released. The densities and neighbours are the potential's, at 300 K, over the 16 that stayed amorphous. The mean coordination counts an atom's neighbours, which lie within 1.18 times the sum of the covalent radii. The neighbours are counted in the same way. The rest are means over small cells, which the potential quenched faster. r²SCAN-D3 in the DFT code relaxed the atoms without spin, in a cell whose volume the potential had set, and HSE06 was run on the result. A gap lies between a cell's highest filled and lowest empty levels at Γ. The gap without tail states leaves about four orbitals per hundred atoms out of each band. The formation energy is from the elements' crystals, with no correction. The quench is many orders of magnitude faster than any real melt's, and the glass has no hydrogen or pores, so a deposited film may be denser or lighter. This composition may crystallise or unmix when it is really melted. In tests r²SCAN-D3 lowered the potential's resting cells by 20 to 75 meV/atom, so the potential's structures are approximate.", "check_against_measurements": {"summary": "This method's density was compared with 44 bulk chalcogenide glasses. It was 5% low on average and 12% low at worst, and a change between any two was off by 4.4% (root mean square). Between like glasses of one series it did no better than keeping the volume of an atom constant. The error follows the composition, for a reason that is unchecked. Ge–As–Se glasses with at most 25% Ge and at least 60% Se were 6 to 10% too light and GeS₂ 12%, while selenides with 33 to 40% Ge were within 2%, glasses with Ga within about 3%, and tellurides 0 to 5% too light. The number density is the same quantity over the known mean mass, so it has the same errors. No deposited film was compared, and nor was any gap, formation energy or coordination number.", "properties": {"density": {"bar": "met", "least_change_taken_as_resolved": "13%"}, "number density": {"bar": "met", "least_change_taken_as_resolved": "13%"}}}, "density_g_per_cm3": {"mean": 5.731, "standard_error": 0.017}, "atoms_per_nm3": {"mean": 29.447, "standard_error": 0.087}, "mean_coordination": {"mean": 2.97, "standard_error": 0.023}, "formation_energy_ev_per_atom": {"mean": 0.015, "standard_error": 0.004}, "r2scan_gap_ev": {"mean": 0.585, "standard_error": 0.046}, "r2scan_gap_without_tail_states_ev": {"mean": 0.975, "standard_error": 0.019}, "hse06_gap_ev": {"mean": 0.841, "standard_error": 0.056}, "hse06_gap_without_tail_states_ev": {"mean": 1.269, "standard_error": 0.018}, "each_glass_density_g_per_cm3": [5.759, 5.632, 5.679, 5.738, 5.687, 5.68, 5.797, 5.653, 5.739, 5.716, 5.658, 5.897, 5.791, 5.778, 5.743, 5.75], "neighbours": {"Ge": {"Ge": {"number": 0.11, "distance_angstrom": 2.562}, "Sb": {"number": 0.037, "distance_angstrom": 2.803}, "Te": {"number": 3.655, "distance_angstrom": 2.727}}, "Sb": {"Ge": {"number": 0.035, "distance_angstrom": 2.803}, "Sb": {"number": 0.031, "distance_angstrom": 3.018}, "Te": {"number": 3.838, "distance_angstrom": 2.983}}, "Te": {"Ge": {"number": 0.956, "distance_angstrom": 2.727}, "Sb": {"number": 1.063, "distance_angstrom": 2.983}, "Te": {"number": 0.475, "distance_angstrom": 2.944}}}, "small_cells": {"asked": 6, "relaxed": 6, "with_hse06": 6, "whose_relaxation_ended_early": 0, "with_crystalline_order": 0}, "run_times": ["a learned potential's quench at 0.5 K/ps in LAMMPS, 4 melts to a run, 4 runs (400 atoms): 4,497 to 5,882 s each on 4 vCPUs (AMD EPYC).", "a learned potential's quench of 6 small cells in LAMMPS (80 atoms): 298 s on 4 vCPUs (AMD EPYC).", "r²SCAN-D3 relaxation, 6 runs (77 to 80 atoms): 353 to 699 s each on 16 vCPUs (AMD EPYC, Intel Xeon).", "r²SCAN-D3 single point, 6 runs (77 to 80 atoms): 10 to 16 s each on 16 vCPUs (AMD EPYC).", "HSE06 single point, 6 runs (77 to 80 atoms): 34 to 58 s each on 16 vCPUs (AMD EPYC, Intel Xeon)."]}